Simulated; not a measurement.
{"series": "Fluorite oxides with 2 Al on cation sites and 2 Ta on cation sites, in a cell of 32 formula units, as a (001) film at 0% strain", "what_changes": "the host", "about": "These values are gathered from the members' own records, and the series may have further members that aren't given here. A pair of members is compared in the methods that have both. The methods disagree on it if two put it in opposite orders, each by more than any stated margin, and it's otherwise too close to tell if one is within that margin. Signs are counted likewise. A percentage is null where the mean size is within the margin. Agreement between methods doesn't show that they're right.", "quantities": [{"quantity": "the monoclinic (P2₁/c) phase's energy over that of the polar phase in the film's named orientation, in meV per formula unit", "methods_and_checks": ["DFT, from structures that the learned potential PET-MAD proposed. Each semilocal functional has its own relaxations, and any other method is a single point on those of r²SCAN+rVV10. A film is a bulk cell, strained from its own composition's stress-free polar phase. This phase takes its lowest orientation on that plane in r²SCAN+rVV10, while the polar one that it's set against isn't turned. The other methods mostly keep that orientation, which needn't be their lowest. The nearest checks against measurements follow, for r²SCAN+rVV10. The tetragonal phase's energy over the monoclinic's at 0 K, against the heats of that change in hot HfO2 and ZrO2: 28% too high on 2 values (mark 30%); the change is 98% off. This missed our marks. Whether the dopants with which one lab found a high remanent polarisation (Y, La, Sr, Ba, Nd, Sm and Er) favour polar over monoclinic HfO2, at 6.25%, more than those with a low one (Al, Ga, In, Mg, Co and Ni): 42 of 42 pairs go the right way. This met our marks. The order within either group wasn't tested. Which way HfO2's phases move with more Y, Sr, Ba, Mg or Ce, against experiment: 5 of 6 go the right way. This met our marks. The wrong one is Mg's."], "members": [{"member": "Hf0.5Zr0.5O2", "r²SCAN+rVV10": -23.2, "r²SCAN": -33.2, "PBEsol": -40.7, "LDA": -32.7, "HSE06": -43.4}, {"member": "HfO2", "r²SCAN+rVV10": -29.5, "r²SCAN": -39.6, "PBEsol": -45.6, "LDA": -38.9, "HSE06": -47.8}, {"member": "ZrO2", "r²SCAN+rVV10": -18.7, "r²SCAN": -27.9, "PBEsol": -37.1, "LDA": -28.8, "HSE06": -38.4}], "agreement": {"margin": 2.0, "all methods": {"on_each_member's_sign": {"agree": 3, "disagree": 0}, "on_each_pair's_order": {"agree": 3, "disagree": 0}}, "r²SCAN against r²SCAN+rVV10": {"on_each_member's_sign": {"agree": 3, "disagree": 0}, "on_each_pair's_order": {"agree": 3, "disagree": 0}, "mean_difference": -9.77, "mean_absolute_difference_as_percent_of_the_mean_size": 41.0, "mean_absolute_difference_in_changes_between_members_as_percent_of_their_mean_size": 8.3}, "PBEsol against r²SCAN+rVV10": {"on_each_member's_sign": {"agree": 3, "disagree": 0}, "on_each_pair's_order": {"agree": 3, "disagree": 0}, "mean_difference": -17.3, "mean_absolute_difference_as_percent_of_the_mean_size": 72.8, "mean_absolute_difference_in_changes_between_members_as_percent_of_their_mean_size": 21.3}, "LDA against r²SCAN+rVV10": {"on_each_member's_sign": {"agree": 3, "disagree": 0}, "on_each_pair's_order": {"agree": 3, "disagree": 0}, "mean_difference": -9.67, "mean_absolute_difference_as_percent_of_the_mean_size": 40.6, "mean_absolute_difference_in_changes_between_members_as_percent_of_their_mean_size": 6.5}, "HSE06 against r²SCAN+rVV10": {"on_each_member's_sign": {"agree": 3, "disagree": 0}, "on_each_pair's_order": {"agree": 3, "disagree": 0}, "mean_difference": -19.4, "mean_absolute_difference_as_percent_of_the_mean_size": 81.5, "mean_absolute_difference_in_changes_between_members_as_percent_of_their_mean_size": 17.6}}}, {"quantity": "the tetragonal (P4₂/nmc) phase's energy over that of the polar phase in the film's named orientation, in meV per formula unit", "methods_and_checks": ["DFT, from structures that the learned potential PET-MAD proposed. Each semilocal functional has its own relaxations, and any other method is a single point on those of r²SCAN+rVV10. A film is a bulk cell, strained from its own composition's stress-free polar phase. This phase takes its lowest orientation on that plane in r²SCAN+rVV10, while the polar one that it's set against isn't turned. The other methods mostly keep that orientation, which needn't be their lowest. The nearest checks against measurements follow, for r²SCAN+rVV10. The tetragonal phase's energy over the monoclinic's at 0 K, against the heats of that change in hot HfO2 and ZrO2: 28% too high on 2 values (mark 30%); the change is 98% off. This missed our marks. Whether the dopants with which one lab found a high remanent polarisation (Y, La, Sr, Ba, Nd, Sm and Er) favour polar over monoclinic HfO2, at 6.25%, more than those with a low one (Al, Ga, In, Mg, Co and Ni): 42 of 42 pairs go the right way. This met our marks. The order within either group wasn't tested. Which way HfO2's phases move with more Y, Sr, Ba, Mg or Ce, against experiment: 5 of 6 go the right way. This met our marks. The wrong one is Mg's."], "members": [{"member": "Hf0.5Zr0.5O2", "note": "Its own record lists a doubt. The cell that is listed as tetragonal is so only on average. It has distorted with the cell's own period, and only 61% of the Hf and Zr that could have eight bonds keep them. An undistorted tetragonal phase would lie higher.", "r²SCAN+rVV10": 20.1, "r²SCAN": 17.3, "PBEsol": 21.4, "LDA": 20.0, "HSE06": 15.8}, {"member": "HfO2", "note": "Its own record lists a doubt. The cell that is listed as tetragonal is so only on average. It has distorted with the cell's own period, and only 32% of the Hf and Zr that could have eight bonds keep them. An undistorted tetragonal phase would lie higher.", "r²SCAN+rVV10": 33.0, "r²SCAN": 25.0, "PBEsol": 29.6, "LDA": 35.9, "HSE06": 22.4}, {"member": "ZrO2", "r²SCAN+rVV10": 3.7, "r²SCAN": 2.4, "PBEsol": 8.8, "LDA": 2.8, "HSE06": 3.2}], "agreement": {"margin": 2.0, "all methods": {"on_each_member's_sign": {"agree": 3, "disagree": 0}, "on_each_pair's_order": {"agree": 3, "disagree": 0}}, "r²SCAN against r²SCAN+rVV10": {"on_each_member's_sign": {"agree": 3, "disagree": 0}, "on_each_pair's_order": {"agree": 3, "disagree": 0}, "mean_difference": -4.03, "mean_absolute_difference_as_percent_of_the_mean_size": 21.3, "mean_absolute_difference_in_changes_between_members_as_percent_of_their_mean_size": 22.9}, "PBEsol against r²SCAN+rVV10": {"on_each_member's_sign": {"agree": 3, "disagree": 0}, "on_each_pair's_order": {"agree": 3, "disagree": 0}, "mean_difference": 1.0, "mean_absolute_difference_as_percent_of_the_mean_size": 17.3, "mean_absolute_difference_in_changes_between_members_as_percent_of_their_mean_size": 29.0}, "LDA against r²SCAN+rVV10": {"on_each_member's_sign": {"agree": 3, "disagree": 0}, "on_each_pair's_order": {"agree": 3, "disagree": 0}, "mean_difference": 0.633, "mean_absolute_difference_as_percent_of_the_mean_size": 6.9, "mean_absolute_difference_in_changes_between_members_as_percent_of_their_mean_size": 13.0}, "HSE06 against r²SCAN+rVV10": {"on_each_member's_sign": {"agree": 3, "disagree": 0}, "on_each_pair's_order": {"agree": 3, "disagree": 0}, "mean_difference": -5.13, "mean_absolute_difference_as_percent_of_the_mean_size": 27.1, "mean_absolute_difference_in_changes_between_members_as_percent_of_their_mean_size": 34.5}}}, {"quantity": "the best-oriented polar phase's energy over that of the polar phase in the film's named orientation, in meV per formula unit", "methods_and_checks": ["DFT, from structures that the learned potential PET-MAD proposed. Each semilocal functional has its own relaxations, and any other method is a single point on those of r²SCAN+rVV10. A film is a bulk cell, strained from its own composition's stress-free polar phase. This phase takes its lowest orientation on that plane in r²SCAN+rVV10, while the polar one that it's set against isn't turned. The other methods mostly keep that orientation, which needn't be their lowest. The nearest checks against measurements follow, for r²SCAN+rVV10. The tetragonal phase's energy over the monoclinic's at 0 K, against the heats of that change in hot HfO2 and ZrO2: 28% too high on 2 values (mark 30%); the change is 98% off. This missed our marks. Whether the dopants with which one lab found a high remanent polarisation (Y, La, Sr, Ba, Nd, Sm and Er) favour polar over monoclinic HfO2, at 6.25%, more than those with a low one (Al, Ga, In, Mg, Co and Ni): 42 of 42 pairs go the right way. This met our marks. The order within either group wasn't tested. Which way HfO2's phases move with more Y, Sr, Ba, Mg or Ce, against experiment: 5 of 6 go the right way. This met our marks. The wrong one is Mg's."], "members": [{"member": "Hf0.5Zr0.5O2", "r²SCAN+rVV10": 0.0, "r²SCAN": 0.0, "PBEsol": 0.0, "LDA": 0.0, "HSE06": 0.0}, {"member": "HfO2", "r²SCAN+rVV10": 0.0, "r²SCAN": 0.0, "PBEsol": 0.0, "LDA": 0.0, "HSE06": -0.1}, {"member": "ZrO2", "r²SCAN+rVV10": 0.0, "r²SCAN": 0.0, "PBEsol": 0.0, "LDA": 0.0, "HSE06": 0.0}], "agreement": {"margin": 2.0, "all methods": {"on_each_member's_sign": {"agree": 0, "disagree": 0, "too_close_to_tell": 3}, "on_each_pair's_order": {"agree": 0, "disagree": 0, "too_close_to_tell": 3}}, "r²SCAN against r²SCAN+rVV10": {"on_each_member's_sign": {"agree": 0, "disagree": 0, "too_close_to_tell": 3}, "on_each_pair's_order": {"agree": 0, "disagree": 0, "too_close_to_tell": 3}, "mean_difference": 0.0, "mean_absolute_difference_as_percent_of_the_mean_size": null, "mean_absolute_difference_in_changes_between_members_as_percent_of_their_mean_size": null}, "PBEsol against r²SCAN+rVV10": {"on_each_member's_sign": {"agree": 0, "disagree": 0, "too_close_to_tell": 3}, "on_each_pair's_order": {"agree": 0, "disagree": 0, "too_close_to_tell": 3}, "mean_difference": 0.0, "mean_absolute_difference_as_percent_of_the_mean_size": null, "mean_absolute_difference_in_changes_between_members_as_percent_of_their_mean_size": null}, "LDA against r²SCAN+rVV10": {"on_each_member's_sign": {"agree": 0, "disagree": 0, "too_close_to_tell": 3}, "on_each_pair's_order": {"agree": 0, "disagree": 0, "too_close_to_tell": 3}, "mean_difference": 0.0, "mean_absolute_difference_as_percent_of_the_mean_size": null, "mean_absolute_difference_in_changes_between_members_as_percent_of_their_mean_size": null}, "HSE06 against r²SCAN+rVV10": {"on_each_member's_sign": {"agree": 0, "disagree": 0, "too_close_to_tell": 3}, "on_each_pair's_order": {"agree": 0, "disagree": 0, "too_close_to_tell": 3}, "mean_difference": -0.0333, "mean_absolute_difference_as_percent_of_the_mean_size": null, "mean_absolute_difference_in_changes_between_members_as_percent_of_their_mean_size": null}}}, {"quantity": "the polar phase's gap, in eV", "methods_and_checks": ["DFT, from structures that the learned potential PET-MAD proposed. Each semilocal functional has its own relaxations, and any other method is a single point on those of r²SCAN+rVV10. A film is a bulk cell, strained from its own composition's stress-free polar phase. The gap counts a defect's level. The nearest checks against measurements follow. The HSE06 gap, against a film of Hf0.5Zr0.5O2: 6% too high on 1 value (mark 10%). This met our marks."], "members": [{"member": "Hf0.5Zr0.5O2", "r²SCAN+rVV10": 4.21, "r²SCAN": 4.22, "PBEsol": 3.72, "LDA": 3.71, "HSE06": 5.36}, {"member": "HfO2", "r²SCAN+rVV10": 4.27, "r²SCAN": 4.27, "PBEsol": 3.77, "LDA": 3.76, "HSE06": 5.43}, {"member": "ZrO2", "r²SCAN+rVV10": 4.15, "r²SCAN": 4.16, "PBEsol": 3.66, "LDA": 3.67, "HSE06": 5.28}], "agreement": {"margin": 0.03, "all methods": {"on_each_member's_sign": {"agree": 3, "disagree": 0}, "on_each_pair's_order": {"agree": 3, "disagree": 0}}, "r²SCAN against r²SCAN+rVV10": {"on_each_member's_sign": {"agree": 3, "disagree": 0}, "on_each_pair's_order": {"agree": 3, "disagree": 0}, "mean_difference": 0.00667, "mean_absolute_difference_as_percent_of_the_mean_size": 0.2, "mean_absolute_difference_in_changes_between_members_as_percent_of_their_mean_size": 8.3}, "PBEsol against r²SCAN+rVV10": {"on_each_member's_sign": {"agree": 3, "disagree": 0}, "on_each_pair's_order": {"agree": 3, "disagree": 0}, "mean_difference": -0.493, "mean_absolute_difference_as_percent_of_the_mean_size": 11.7, "mean_absolute_difference_in_changes_between_members_as_percent_of_their_mean_size": 8.3}, "LDA against r²SCAN+rVV10": {"on_each_member's_sign": {"agree": 3, "disagree": 0}, "on_each_pair's_order": {"agree": 3, "disagree": 0}, "mean_difference": -0.497, "mean_absolute_difference_as_percent_of_the_mean_size": 11.8, "mean_absolute_difference_in_changes_between_members_as_percent_of_their_mean_size": 25.0}, "HSE06 against r²SCAN+rVV10": {"on_each_member's_sign": {"agree": 3, "disagree": 0}, "on_each_pair's_order": {"agree": 3, "disagree": 0}, "mean_difference": 1.15, "mean_absolute_difference_as_percent_of_the_mean_size": 27.2, "mean_absolute_difference_in_changes_between_members_as_percent_of_their_mean_size": 25.0}}}, {"quantity": "the barrier to uniform reversal by the tetragonal structure, in meV per formula unit", "methods_and_checks": ["DFT, from structures that the learned potential PET-MAD proposed. Each semilocal functional has its own relaxations, and any other method is a single point on those of r²SCAN+rVV10. A film is a bulk cell, strained from its own composition's stress-free polar phase. A barrier is its top over the starting state, so it leaves out the larger climb from any lower structure on the way. Barriers have no measured values. The nearest checks against measurements follow, for r²SCAN+rVV10. The steepest slope of a uniform reversal's energy against its polarisation, on the route where it's least, against the coercive fields along c of (111) HfO2 films with Ce, Y or Zr: 7.7 times as large on 5 values (mark 50%). This missed our marks. Films switch by nuclei and moving walls."], "members": [{"member": "Hf0.5Zr0.5O2", "r²SCAN+rVV10": 41.7, "r²SCAN": 35.4, "PBEsol": 41.2, "LDA": 45.1, "HSE06": 34.4}, {"member": "HfO2", "note": "Its own record lists a doubt. In r²SCAN the band by the tetragonal structure settled on another way than in r²SCAN+rVV10, so its top (53.1 meV per formula unit) isn't counted as this route's barrier. In PBEsol the band by the tetragonal structure settled on another way than in r²SCAN+rVV10, so its top (43.9 meV per formula unit) isn't counted as this route's barrier.", "r²SCAN+rVV10": 56.0, "LDA": 60.2, "HSE06": 48.9}, {"member": "ZrO2", "note": "Its own record lists a doubt. In r²SCAN the band by the tetragonal structure settled on another way than in r²SCAN+rVV10, so its top (19.0 meV per formula unit) isn't counted as this route's barrier.", "r²SCAN+rVV10": 28.5, "PBEsol": 29.2, "LDA": 30.6, "HSE06": 24.5}], "agreement": {"margin": 2.0, "all methods": {"on_each_member's_sign": {"agree": 3, "disagree": 0}, "on_each_pair's_order": {"agree": 3, "disagree": 0}}, "LDA against r²SCAN+rVV10": {"on_each_member's_sign": {"agree": 3, "disagree": 0}, "on_each_pair's_order": {"agree": 3, "disagree": 0}, "mean_difference": 3.23, "mean_absolute_difference_as_percent_of_the_mean_size": 7.7, "mean_absolute_difference_in_changes_between_members_as_percent_of_their_mean_size": 7.6}, "HSE06 against r²SCAN+rVV10": {"on_each_member's_sign": {"agree": 3, "disagree": 0}, "on_each_pair's_order": {"agree": 3, "disagree": 0}, "mean_difference": -6.13, "mean_absolute_difference_as_percent_of_the_mean_size": 14.6, "mean_absolute_difference_in_changes_between_members_as_percent_of_their_mean_size": 12.0}, "PBEsol against r²SCAN+rVV10": {"on_each_member's_sign": {"agree": 2, "disagree": 0}, "on_each_pair's_order": {"agree": 1, "disagree": 0}, "mean_difference": 0.1, "mean_absolute_difference_as_percent_of_the_mean_size": 1.7, "mean_absolute_difference_in_changes_between_members_as_percent_of_their_mean_size": 9.1}}}, {"quantity": "the barrier to uniform reversal across the cation planes, in meV per formula unit", "methods_and_checks": ["DFT, from structures that the learned potential PET-MAD proposed. Each semilocal functional has its own relaxations, and any other method is a single point on those of r²SCAN+rVV10. A film is a bulk cell, strained from its own composition's stress-free polar phase. A barrier is its top over the starting state, so it leaves out the larger climb from any lower structure on the way. Barriers have no measured values. The nearest checks against measurements follow, for r²SCAN+rVV10. The steepest slope of a uniform reversal's energy against its polarisation, on the route where it's least, against the coercive fields along c of (111) HfO2 films with Ce, Y or Zr: 7.7 times as large on 5 values (mark 50%). This missed our marks. Films switch by nuclei and moving walls."], "members": [{"member": "Hf0.5Zr0.5O2", "r²SCAN+rVV10": 149.5, "r²SCAN": 166.3, "PBEsol": 149.7, "LDA": 143.0, "HSE06": 181.7}, {"member": "HfO2", "r²SCAN+rVV10": 164.3, "r²SCAN": 181.0, "PBEsol": 163.7, "LDA": 157.6, "HSE06": 193.6}, {"member": "ZrO2", "r²SCAN+rVV10": 134.1, "r²SCAN": 151.1, "PBEsol": 135.5, "LDA": 127.8, "HSE06": 171.0}], "agreement": {"margin": 2.0, "all methods": {"on_each_member's_sign": {"agree": 3, "disagree": 0}, "on_each_pair's_order": {"agree": 3, "disagree": 0}}, "r²SCAN against r²SCAN+rVV10": {"on_each_member's_sign": {"agree": 3, "disagree": 0}, "on_each_pair's_order": {"agree": 3, "disagree": 0}, "mean_difference": 16.8, "mean_absolute_difference_as_percent_of_the_mean_size": 11.3, "mean_absolute_difference_in_changes_between_members_as_percent_of_their_mean_size": 1.0}, "PBEsol against r²SCAN+rVV10": {"on_each_member's_sign": {"agree": 3, "disagree": 0}, "on_each_pair's_order": {"agree": 3, "disagree": 0}, "mean_difference": 0.333, "mean_absolute_difference_as_percent_of_the_mean_size": 0.5, "mean_absolute_difference_in_changes_between_members_as_percent_of_their_mean_size": 6.6}, "LDA against r²SCAN+rVV10": {"on_each_member's_sign": {"agree": 3, "disagree": 0}, "on_each_pair's_order": {"agree": 3, "disagree": 0}, "mean_difference": -6.5, "mean_absolute_difference_as_percent_of_the_mean_size": 4.4, "mean_absolute_difference_in_changes_between_members_as_percent_of_their_mean_size": 1.3}, "HSE06 against r²SCAN+rVV10": {"on_each_member's_sign": {"agree": 3, "disagree": 0}, "on_each_pair's_order": {"agree": 3, "disagree": 0}, "mean_difference": 32.8, "mean_absolute_difference_as_percent_of_the_mean_size": 22.0, "mean_absolute_difference_in_changes_between_members_as_percent_of_their_mean_size": 25.2}}}, {"quantity": "the barrier on the lowest free path found, in meV per formula unit", "methods_and_checks": ["DFT, from structures that the learned potential PET-MAD proposed. Each semilocal functional has its own relaxations, and any other method is a single point on those of r²SCAN+rVV10. A film is a bulk cell, strained from its own composition's stress-free polar phase. A barrier is its top over the starting state, so it leaves out the larger climb from any lower structure on the way. On a free path the rows of atoms needn't reverse in step, so its barrier depends on the cell's size. The main method is r²SCAN+rVV10. The other methods have only the saddle that is highest in the main one. Barriers have no measured values. The nearest checks against measurements follow, for r²SCAN+rVV10. The steepest slope of a uniform reversal's energy against its polarisation, on the route where it's least, against the coercive fields along c of (111) HfO2 films with Ce, Y or Zr: 7.7 times as large on 5 values (mark 50%). This missed our marks. Films switch by nuclei and moving walls."], "members": [{"member": "Hf0.5Zr0.5O2", "r²SCAN+rVV10": 31.6, "r²SCAN": 25.7, "PBEsol": 33.3, "LDA": 37.8, "HSE06": 25.6}, {"member": "HfO2", "note": "Its own record lists a doubt. In r²SCAN no saddle was found near the free path's top, so it has no value there.", "r²SCAN+rVV10": 45.2, "PBEsol": 43.9, "LDA": 47.4, "HSE06": 38.5}, {"member": "ZrO2", "note": "Its own record lists a doubt. In r²SCAN no saddle was found near the free path's top, so it has no value there.", "r²SCAN+rVV10": 20.7, "PBEsol": 22.5, "LDA": 22.3, "HSE06": 17.6}], "agreement": {"margin": 2.0, "all methods": {"on_each_member's_sign": {"agree": 3, "disagree": 0}, "on_each_pair's_order": {"agree": 3, "disagree": 0}}, "PBEsol against r²SCAN+rVV10": {"on_each_member's_sign": {"agree": 3, "disagree": 0}, "on_each_pair's_order": {"agree": 3, "disagree": 0}, "mean_difference": 0.733, "mean_absolute_difference_as_percent_of_the_mean_size": 4.9, "mean_absolute_difference_in_changes_between_members_as_percent_of_their_mean_size": 12.7}, "LDA against r²SCAN+rVV10": {"on_each_member's_sign": {"agree": 3, "disagree": 0}, "on_each_pair's_order": {"agree": 3, "disagree": 0}, "mean_difference": 3.33, "mean_absolute_difference_as_percent_of_the_mean_size": 10.3, "mean_absolute_difference_in_changes_between_members_as_percent_of_their_mean_size": 18.8}, "HSE06 against r²SCAN+rVV10": {"on_each_member's_sign": {"agree": 3, "disagree": 0}, "on_each_pair's_order": {"agree": 3, "disagree": 0}, "mean_difference": -5.27, "mean_absolute_difference_as_percent_of_the_mean_size": 16.2, "mean_absolute_difference_in_changes_between_members_as_percent_of_their_mean_size": 14.7}}}, {"quantity": "the polarisation that reverses by the tetragonal structure, in μC/cm²", "methods_and_checks": ["DFT, from structures that the learned potential PET-MAD proposed. Each semilocal functional has its own relaxations, and any other method is a single point on those of r²SCAN+rVV10. A film is a bulk cell, strained from its own composition's stress-free polar phase. The nearest checks against measurements follow, for r²SCAN+rVV10. The polarisation by the tetragonal route, against spontaneous ones inferred from Y-doped HfO2 films: 12% off on 3 values (mark 20%). This met our marks. That polarisation, against √3 times the remanent one of (111) HfO2 films with Ce, Y or Zr: 2.1 times as large on 5 values (mark 20%); the changes are 46% off; 2 of 2 go the right way. This missed our marks. A remanent value counts only the part of a film that is polar and switches."], "members": [{"member": "Hf0.5Zr0.5O2", "r²SCAN+rVV10": 48.4, "r²SCAN": 45.2, "PBEsol": 49.2, "LDA": 52.4}, {"member": "HfO2", "r²SCAN+rVV10": 49.1, "r²SCAN": 46.0, "PBEsol": 49.6, "LDA": 52.8}, {"member": "ZrO2", "r²SCAN+rVV10": 47.1, "r²SCAN": 43.9, "PBEsol": 48.3, "LDA": 51.4}], "agreement": {"margin": 0.3, "all methods": {"on_each_member's_sign": {"agree": 3, "disagree": 0}, "on_each_pair's_order": {"agree": 3, "disagree": 0}}, "r²SCAN against r²SCAN+rVV10": {"on_each_member's_sign": {"agree": 3, "disagree": 0}, "on_each_pair's_order": {"agree": 3, "disagree": 0}, "mean_difference": -3.17, "mean_absolute_difference_as_percent_of_the_mean_size": 6.6, "mean_absolute_difference_in_changes_between_members_as_percent_of_their_mean_size": 5.0}, "PBEsol against r²SCAN+rVV10": {"on_each_member's_sign": {"agree": 3, "disagree": 0}, "on_each_pair's_order": {"agree": 3, "disagree": 0}, "mean_difference": 0.833, "mean_absolute_difference_as_percent_of_the_mean_size": 1.7, "mean_absolute_difference_in_changes_between_members_as_percent_of_their_mean_size": 35.0}, "LDA against r²SCAN+rVV10": {"on_each_member's_sign": {"agree": 3, "disagree": 0}, "on_each_pair's_order": {"agree": 3, "disagree": 0}, "mean_difference": 4.0, "mean_absolute_difference_as_percent_of_the_mean_size": 8.3, "mean_absolute_difference_in_changes_between_members_as_percent_of_their_mean_size": 30.0}}}, {"quantity": "the polarisation that reverses across the cation planes, in μC/cm²", "methods_and_checks": ["DFT, from structures that the learned potential PET-MAD proposed. Each semilocal functional has its own relaxations, and any other method is a single point on those of r²SCAN+rVV10. A film is a bulk cell, strained from its own composition's stress-free polar phase. The nearest checks against measurements follow, for r²SCAN+rVV10. The polarisation by the tetragonal route, against spontaneous ones inferred from Y-doped HfO2 films: 12% off on 3 values (mark 20%). This met our marks. That polarisation, against √3 times the remanent one of (111) HfO2 films with Ce, Y or Zr: 2.1 times as large on 5 values (mark 20%); the changes are 46% off; 2 of 2 go the right way. This missed our marks. A remanent value counts only the part of a film that is polar and switches."], "members": [{"member": "Hf0.5Zr0.5O2", "r²SCAN+rVV10": 74.2, "r²SCAN": 76.6, "PBEsol": 73.6, "LDA": 72.5}, {"member": "HfO2", "r²SCAN+rVV10": 74.0, "r²SCAN": 76.0, "PBEsol": 73.4, "LDA": 72.5}, {"member": "ZrO2", "r²SCAN+rVV10": 75.0, "r²SCAN": 77.8, "PBEsol": 74.2, "LDA": 72.8}], "agreement": {"margin": 0.3, "all methods": {"on_each_member's_sign": {"agree": 3, "disagree": 0}, "on_each_pair's_order": {"agree": 0, "disagree": 0, "too_close_to_tell": 3}}, "r²SCAN against r²SCAN+rVV10": {"on_each_member's_sign": {"agree": 3, "disagree": 0}, "on_each_pair's_order": {"agree": 2, "disagree": 0, "too_close_to_tell": 1}, "mean_difference": 2.4, "mean_absolute_difference_as_percent_of_the_mean_size": 3.2, "mean_absolute_difference_in_changes_between_members_as_percent_of_their_mean_size": 80.0}, "PBEsol against r²SCAN+rVV10": {"on_each_member's_sign": {"agree": 3, "disagree": 0}, "on_each_pair's_order": {"agree": 2, "disagree": 0, "too_close_to_tell": 1}, "mean_difference": -0.667, "mean_absolute_difference_as_percent_of_the_mean_size": 0.9, "mean_absolute_difference_in_changes_between_members_as_percent_of_their_mean_size": 20.0}, "LDA against r²SCAN+rVV10": {"on_each_member's_sign": {"agree": 3, "disagree": 0}, "on_each_pair's_order": {"agree": 0, "disagree": 0, "too_close_to_tell": 3}, "mean_difference": -1.8, "mean_absolute_difference_as_percent_of_the_mean_size": 2.4, "mean_absolute_difference_in_changes_between_members_as_percent_of_their_mean_size": 70.0}}}]}